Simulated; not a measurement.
{"formula": "Ti3CoC", "space_group": "Cmcm", "property": "orbital make-up of the electronic states", "method": {"name": "r²SCAN, with Löwdin's projections of the states", "program": "our DFT code", "known_error": "In our tests on 61 crystals, our DFT code and VASP agreed within 0.05 eV on a centre and 1 point on a share nine times in ten, but another choice of orbitals often changes a share by 10 to 60% of itself, and typically moves a centre by 0.1 eV, or by 0.3 for an early metal's d and 0.7 for a metal's p."}, "notes": ["Our DFT code projects the states on free atoms' orbitals, made orthogonal by Löwdin's method, and our own script averages over energy, so counts and shares are approximate.", "A shell's centre is the mean energy of the middle 80% of its filled states, over all its element's atoms, and its marks are the means around their 10% and 90% points. Its count includes its share of the bonds, so a formally empty shell has one too.", "Energies are from the Fermi level, and states are counted down to −12 eV, or −17 for Ti 3d and C 2p. A shell may have gaps between its marks, so its centre is a mean and needn't be a level. Weight in a distant band can pull a mark far out, and the centre too.", "Densities of states are of both spins, and are converged to about 5%, except beside narrow peaks and in dips. Those at the Fermi level are averaged over about 0.1 eV, so beside a steep edge they take in its tail.", "The rest of the states lies in shells that aren't named, such as most elements' outer s, or in no orbital, as between the atoms. Most metals' empty p shells aren't projected on, so their neighbours' counts and shares take in part of that weight.", "The remaining notes are on the crystal's structure and ground state.", "r²SCAN puts the magnetic metals Cr, Fe and Co too low in energy beside many of their compounds, so one that has been made can seem unstable, most of all where that element is among its competing phases.", "r²SCAN can give a metal moments that are too large, or that the real one lacks, and can choose the wrong order."], "values": {"filled_shells": {"Ti 3d": {"electrons_per_atom": 2.8, "centre_eV": -1.85, "lower_mark_eV": -4.6, "upper_mark_eV": -0.3}, "Co 3d": {"electrons_per_atom": 7.8, "centre_eV": -2.04, "lower_mark_eV": -3.0, "upper_mark_eV": -1.0}, "C 2p": {"electrons_per_atom": 3.4, "centre_eV": -3.24, "lower_mark_eV": -4.7, "upper_mark_eV": -1.5}}, "states_at_the_fermi_level_per_eV_per_atom": 0.62, "mean_states_per_eV_per_atom_in_ranges_from_the_fermi_level": {"−1.5 to 0 eV": 0.91, "−0.3 to 0 eV": 0.95, "0 to 0.3 eV": 0.54, "0 to 1.5 eV": 0.76}, "shares_at_the_fermi_level_percent": {"Ti 3d": 70, "Co 3d": 14, "C 2p": 3, "the rest": 14}, "states_at_the_fermi_level_per_eV_per_atom_of_its_element": {"Ti 3d": 0.72, "Co 3d": 0.43, "C 2p": 0.092}}, "structure": {"cell": {"a": 3.047, "b": 10.456, "c": 8.21}, "sites": [["Ti", "4c", 0, 0.0641, 0.25], ["Ti", "8f", 0, 0.3684, 0.061], ["Co", "4c", 0, 0.749, 0.25], ["C", "4a", 0, 0, 0]], "relaxed_in": "r²SCAN", "starting_structure": "a calculated one from the Alexandria database"}, "ground_state": {"method": "r²SCAN", "program": "our DFT code", "energy_above_hull_meV_per_atom": 86, "magnetic_order": "antiferromagnetic"}, "notes_on_the_results": {"notes": ["Within 1.5 eV of the Fermi level the density of states, per eV and atom and averaged over about 0.1 eV, is highest (1.24) at +1.30 eV. Within 1.5 eV of the Fermi level it is lowest (0.49) at +0.65 eV."]}, "run_times": {"this_property": ["Our DFT code, r²SCAN single point with density of states (20 atoms, 240 k-points, 1,232-point k-mesh for the density of states, spin-polarised): 89 s on 16 vCPUs (AMD EPYC)."]}}